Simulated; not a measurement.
{"formula": "Dy3NSe3", "space_group": "Pnma", "property": "refractive index and optical absorption", "method": {"name": "r²SCAN by independent particles, moved to HSE06's gap, without excitons, local fields, phonons or spin–orbit coupling", "program": "our DFT code", "known_error": "We have no test with 4f electrons held in the core, and in our tests on 54 other crystals with direct gaps over 1.2 eV, it missed the refractive index measured below the gap by 3% on average."}, "notes": ["The 4f electrons of Dy are held in the core, so every transition from or to them is missing, and the real crystal can absorb light below these onsets.", "The onsets share the error of HSE06's gap. In our tests on six semiconductors with 4f electrons in the core, HSE06's gap was narrower than the measured one, mostly an edge of absorption, by 0.35 eV on average and by up to 0.6.", "The remaining notes are on the crystal's structure and ground state.", "A real form can lie above another if it is made at high pressure or temperature. DFT can also misrank two forms, as r²SCAN puts rutile above anatase, and hcp Co above bcc.", "Dy is calculated as trivalent, with its 4f electrons held in the core, so their moment and levels are left out. Its PAW file is pslibrary's, regenerated with an added f projector that was set by agreement with VASP.", "The gap in r²SCAN is typically 20 to 30% too narrow, by our tests."], "caution": "Some of these results are doubtful; see the notes after them.", "structure": {"cell": {"a": 12.515, "b": 3.93, "c": 13.151}, "sites": [["Dy", "4c", 0.0449, 0.25, 0.1496], ["Dy", "4c", 0.0602, 0.25, 0.6337], ["Dy", "4c", 0.2008, 0.25, 0.8566], ["N", "4c", 0.0336, 0.25, 0.7967], ["Se", "4c", 0.0981, 0.25, 0.3988], ["Se", "4c", 0.2777, 0.25, 0.1868], ["Se", "4c", 0.3711, 0.25, 0.4927]], "relaxed_in": "r²SCAN", "starting_structure": "a calculated one from the Materials Project"}, "values": {"refractive_index_at_long_wavelengths": 2.65, "electronic_permittivity": 7.0, "refractive_index_at_589_nm": 2.89, "refractive_index_at_589_nm_by_polarisation": {"along a": 2.9, "along b": 2.91, "along c": 2.86}, "birefringence_at_long_wavelengths": 0.025, "birefringence_at_589_nm": 0.051, "abbe_number": null, "onset_of_direct_absorption_at_1_per_μm_eV": 2.32, "onset_above_band_gap_eV": 0.37, "onset_of_direct_absorption_at_10_per_μm_eV": 2.98, "direct_absorption_at_589_nm_per_μm": 0.065, "efficiency_of_an_ideal_solar_cell_0.5_μm_thick_by_direct_absorption_percent": 13.5}, "ground_state": {"method": "r²SCAN", "program": "our DFT code", "energy_above_hull_meV_per_atom": 12, "magnetic_order_without_4f_moments": "none"}, "notes_on_the_results": {"notes": ["Every transition is moved up by 0.41 eV, which makes the least direct gap 1.95 eV, as in HSE06. That is also its band gap.", "The transition across r²SCAN's least direct gap, at Γ, is forbidden or nearly so: its Kane energy 2|p|²/m is under 0.01 eV. The first transition at that point whose mean Kane energy is 1 eV or more lies 1.13 eV higher.", "Direct absorption that is under 1 per μm, but can still matter in a thick piece, begins at the least direct gap of 1.95 eV.", "Some polarisation reaches 1 per μm at 2.30 eV, and at 2.52 eV all of them do, a spread of 0.22 eV. By axis, it is first reached at 2.30 eV along a, 2.52 eV along b and 2.31 eV along c.", "Up to 9 eV, the mean ε₂, smoothed by 0.1 eV, has a peak of 10 at 5.3 eV.", "Light of 589 nm lies above the direct gap, so the index there is the real part of a complex one, which we haven't tested and which can change fast with the wavelength. The mean index rises by 0.2539 from 656 to 486 nm, for an Abbe number of 7.5, which doesn't count, since the crystal absorbs at or near those wavelengths.", "Sunlight (AM1.5G) offers 15.8 mA/cm² above the band gap of 1.95 eV, of which a film 500 nm thick on a mirror, with no reflection at its front, absorbs 9.0. With only the radiative loss of a perfect absorber with that gap, a film's efficiency would be 13.5%.", "The remaining notes are on the crystal's structure and ground state.", "The crystal lies 12 meV per atom above another structure of this formula, one built by analogy with a form of Ho₃NSe₃, in space group C2/c."]}, "run_times": {"this_property": ["Our DFT code, HSE06 single point with band energies (28 atoms, 12 k-points, bands at 2 k-points): 4.0 min on 32 vCPUs (AMD EPYC).", "Our DFT code, r²SCAN single point with independent-particle optics (28 atoms, 32 k-points, 352 bands, k·p interpolation between the k-points): 5.8 min on 4 vCPUs (AMD EPYC).", "Our DFT code, r²SCAN single point with independent-particle optics (28 atoms, 32 k-points, 1 k-point for the optics, 107 empty bands): 1.8 min on 4 vCPUs (AMD EPYC).", "Together these used 2.7 vCPU-hours."]}}